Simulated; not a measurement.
{"formula": "La2PdCuGe4", "space_group": "Amm2", "property": "orbital make-up of the electronic states", "method": {"name": "r²SCAN, with Löwdin's projections of the states", "program": "our DFT code", "known_error": "In our tests on 61 crystals, our DFT code and VASP agreed within 0.05 eV on a centre and 1 point on a share nine times in ten, but another choice of orbitals often changes a share by 10 to 60% of itself, and typically moves a centre by 0.1 eV, or by 0.3 for an early metal's d and 0.7 for a metal's p."}, "notes": ["Our DFT code projects the states on free atoms' orbitals, made orthogonal by Löwdin's method, and our own script averages over energy, so counts and shares are approximate.", "A shell's centre is the mean energy of the middle 80% of its filled states, over all its element's atoms, and its marks are the means around their 10% and 90% points. Its count includes its share of the bonds, so a formally empty shell has one too.", "Energies are from the Fermi level, and states are counted down to −12 eV, or −17 for La 5d, Ge 4s and Ge 4p. A shell may have gaps between its marks, so its centre is a mean and needn't be a level. Weight in a distant band can pull a mark far out, and the centre too.", "Densities of states are of both spins, and are converged to about 5%, except beside narrow peaks and in dips. Those at the Fermi level are averaged over about 0.1 eV, so beside a steep edge they take in its tail.", "The rest of the states lies in shells that aren't named, such as most elements' outer s, or in no orbital, as between the atoms. Most metals' empty p shells aren't projected on, so their neighbours' counts and shares take in part of that weight.", "The d shell of La is wide enough to take in part of the neighbours' states, so its weight in the filled states and at the Fermi level can be too high.", "The f shell of La is empty in the free atom, so its count is mixed in from other states, and its weight in the filled states and at the Fermi level depends much on the projection."], "structure": {"cell": {"a": 4.322, "b": 4.403, "c": 17.356}, "sites": [["La", "2a", 0, 0, 0], ["La", "2b", 0.5, 0, 0.2136], ["Pd", "2a", 0, 0, 0.7901], ["Cu", "2b", 0.5, 0, 0.4326], ["Ge", "2a", 0, 0, 0.3606], ["Ge", "2a", 0, 0, 0.6471], ["Ge", "2b", 0.5, 0, 0.5702], ["Ge", "2b", 0.5, 0, 0.8627]], "relaxed_in": "r²SCAN", "starting_structure": "a calculated one from the Open Quantum Materials Database"}, "values": {"filled_shells": {"La 5d": {"electrons_per_atom": 2.1, "centre_eV": -2.58, "lower_mark_eV": -8.2, "upper_mark_eV": -0.5}, "La 4f": {"electrons_per_atom": 0.2, "centre_eV": -1.73, "lower_mark_eV": -5.5, "upper_mark_eV": -0.2}, "Pd 4d": {"electrons_per_atom": 9.2, "centre_eV": -3.94, "lower_mark_eV": -5.5, "upper_mark_eV": -2.2}, "Cu 3d": {"electrons_per_atom": 9.7, "centre_eV": -3.59, "lower_mark_eV": -4.4, "upper_mark_eV": -2.5}, "Ge 4s": {"electrons_per_atom": 1.4, "centre_eV": -8.71, "lower_mark_eV": -10.7, "upper_mark_eV": -3.3}, "Ge 4p": {"electrons_per_atom": 2.8, "centre_eV": -3.03, "lower_mark_eV": -6.6, "upper_mark_eV": -0.8}}, "states_at_the_fermi_level_per_eV_per_atom": 0.34, "mean_states_per_eV_per_atom_in_ranges_from_the_fermi_level": {"−1.5 to 0 eV": 0.48, "−0.3 to 0 eV": 0.35, "0 to 0.3 eV": 0.34, "0 to 1.5 eV": 0.37}, "shares_at_the_fermi_level_percent": {"Ge 4p": 39, "La 5d": 29, "Pd 4d": 9, "Ge 4s": 8, "La 4f": 6, "Cu 3d": 4, "the rest": 5}, "states_at_the_fermi_level_per_eV_per_atom_of_its_element": {"La 5d": 0.39, "La 4f": 0.083, "Pd 4d": 0.24, "Cu 3d": 0.12, "Ge 4s": 0.051, "Ge 4p": 0.26}}, "ground_state": {"method": "r²SCAN", "program": "our DFT code", "energy_above_hull_meV_per_atom": 0, "magnetic_order": "none"}, "notes_on_the_results": {"notes": ["Within 1.5 eV of the Fermi level the density of states, per eV and atom and averaged over about 0.1 eV, is highest (0.63) at the upper end of that range. Within 1.5 eV of the Fermi level it is lowest (0.25) at +0.40 eV."]}, "run_times": {"this_property": ["Our DFT code, r²SCAN single point with density of states (8 atoms, 8×8×8 k-mesh, 15×15×15 k-mesh for the density of states): 68 s on 16 vCPUs (AMD EPYC)."]}}